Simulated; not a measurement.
{"step": "RhH(CO)4* → RhH(CO)3* + CO*", "face": "Rh(111)", "about": "Part of a network of reactions for the thermal atomic layer deposition of Rh on itself. The slab was cut from the crystal at rev-vdW-DF2's lattice (a = 3.811 Å), and is 6.6 Å thick, with its lowest 50% of atoms held. In rev-vdW-DF2's tests of this slab with Cl, CO and an adatom, a finer k-mesh than the energies' moved an energy of adsorption by up to 0.01 eV (0.6%), a wider cell (where the site was the same) by 0.04 eV (2.1%), and more held layers by 0.06 eV (3.0%), where the percentages are of those energies' mean size. The clean slab has no moment in rev-vdW-DF2, but r²SCAN+rVV10 has a magnetic state that is 3 meV an atom lower, which isn't used.", "method": "Plane-wave PAW DFT in our DFT code. rev-vdW-DF2 made the structures and vibrations, from starts that learned potentials proposed, and r²SCAN+rVV10, optB88-vdW and RPBE are single points on those structures. optB88-vdW is close kin to rev-vdW-DF2, so their agreement shows little, and RPBE has no dispersion, so it binds large fragments too weakly. A star marks what is adsorbed. Each fragment is alone in its cell on a clean face, where a film that grows is crowded and rough. Energies are electronic, with no zero-point energy unless they say so. The slab is Rh64, with its lowest 32 atoms held, in a cell of 1.01 nm² by 25 Å, with a dipole correction. Its k-mesh is 2×2 shifted for structures and 3×3 shifted for energies, which are extrapolated from a Gaussian smearing of 0.2 eV. Each energy had a search for lower electronic states. rev-vdW-DF2's also tested for a magnet, and the other methods have spin only where it found one. Wavenumbers are with the slab held still, so by the reduced mass the stretch of a bond to one of its atoms is too low, by up to about half where that atom is much the lighter. Reactants and products are each at their lowest found, and apart, from runs that aren't among those timed here. For a metal complex that any cycle doses, a whole silane, H2, O2, O3 and N2O, that is only among the forms in which it lands from the gas. Free molecules and solids were relaxed in rev-vdW-DF2 too, in cells and meshes of their own, and each method has one cutoff for them and the slab. Atoms count as bonded within 1.22 times the sum of their covalent radii plus 0.1 Å, and hollows of different stacking aren't told apart.", "search": "The learned potential PET-MAD began 18 scans and 40 guesses with the bonds half made, and refined the lowest, which it also tried at 24 other places. Another learned potential climbed from 32 copies of the lowest tops. A second search began from a low pose of RhH(CO)4* that DFT had relaxed, and DFT also tried pulling that apart. DFT tried 2 of the lowest paths, and a lower one may exist. Moves between sites and conformers are taken to be faster than the step. One calculator jumped between all these structures, which is the likely cause of any warning on its trajectory's energy.", "known_errors": ["Against 15 barriers of small molecules on Ru, Rh, Ir and NiAl, derived from measurements (three are those of functionals that match molecular beams, one of them RPBE), the mean absolute error was 0.41 eV (46% of the mean size) in rev-vdW-DF2, 0.50 (55%) in r²SCAN+rVV10, 0.35 (39%) in optB88-vdW and 0.16 (18%) in RPBE. On average rev-vdW-DF2 put the 7 from the gas 0.56 eV (77%) too low, the 5 splittings on the surface 0.29 eV (31%) too low and the 3 recombinations 0.28 eV (22%) too high. In rev-vdW-DF2, 29 differences between them of over 0.2 eV (0.87 on average) were 58% off, and 86% had the right sign. So rev-vdW-DF2 missed our pass mark (0.2 eV and 25%, with differences under 50% off and 85% right in sign). RPBE met it. Trends between faces are barely tested. No measured case had a halogen, a precursor or a large ligand, or was on Mo or a silicide.", "In all 26 whole reactions that were checked against tabulated enthalpies (of metal halides, carbonyls and RuO₄), all four methods put the way from the gaseous precursor to the film too far uphill, by a mean 1.6 to 1.9 eV a molecule (47% to 57% of the mean size). Their spread doesn't show this error, and how it's shared among the steps is unknown.", "A random 162 steps were searched again on PET-MAD alone, about three times as hard and from another seed. In rev-vdW-DF2 its top was over 0.1 eV lower (about 14% of a typical barrier) in 24, and that much higher in 11. Only 10 of the lower ones were converged saddles that lead to the products, and those were at most 0.5 eV lower.", "As a test of the program alone, VASP made r²SCAN+rVV10 single points on the same structures for 1099 steps of smaller fragments without spin. Its barriers differed from our DFT code's by a mean 0.004 eV (0.6% of their mean size), and by at most 0.03."], "outcome": "The top is a saddle that was converged on DFT's forces, with a negative curvature along its mode. DFT relaxations from its two sides gave the structures before and after it. Those could stop at 0.05 eV/Å, so either may be a shelf and no true minimum.", "top_above_the_free_molecule_eV": {"rev-vdW-DF2": -3.44, "r²SCAN+rVV10": -4.15, "optB88-vdW": -3.36, "RPBE": -1.79, "range": "2.36 eV, 74% of their mean size (0.79 eV without RPBE)", "signs": "agree"}, "reaction_energy_eV": {"rev-vdW-DF2": -1.12, "r²SCAN+rVV10": -1.15, "optB88-vdW": -1.06, "RPBE": -1.08, "range": "0.09 eV, 8% of their mean size (0.09 eV without RPBE)", "signs": "agree"}, "in_rev-vdW-DF2": {"apart": {"RhH(CO)4*": "Rh to 3 Rh; C to 1 Rh (×3); H to 3 Rh", "RhH(CO)3*": "Rh to 3 Rh; C to 1 Rh; C to 3 Rh; H to 1 Rh", "CO*": "C to 3 Rh"}, "along_the_path": {"before": {"eV_against_the_top_on_the_structures_mesh": -0.03, "parting_Rh1–C2_Å": 2.13, "bonded": "Rh to 3 Rh; C to 1 Rh (×3); H to 3 Rh"}, "top": {"eV_against_the_top_on_the_structures_mesh": 0.0, "parting_Rh1–C2_Å": 2.48, "bonded": "Rh to 3 Rh; C to 1 Rh (×3); H to 3 Rh"}, "after": {"eV_against_the_top_on_the_structures_mesh": -0.45, "parting_Rh1–C2_Å": 3.44, "bonded": "Rh to 3 Rh; C to 3 Rh; C to 1 Rh (×2); H to 3 Rh"}}, "at_the_top": {"bonds_to_the_slab_Å": {"Rh1–Rh(s)": [2.8, 2.8, 2.88], "C2–Rh(s)": [1.88], "C4–Rh(s)": [2.0], "C6–Rh(s)": [2.0], "H10–Rh(s)": [1.76, 1.76, 1.77]}, "own_bonds_Å": {"Rh1–C2": 2.48, "C2–O3": 1.16, "Rh1–C4": 2.03, "C4–O5": 1.18, "Rh1–C6": 2.03, "C6–O7": 1.18, "Rh1–C8": 1.89, "C8–O9": 1.15, "Rh1–H10": 1.83}, "bader_charge_e": -0.56, "bader_charges_e": {"Rh1": 0.43, "C2": 0.88, "O3": -1.08, "C4": 0.83, "O5": -1.08, "C6": 0.84, "O7": -1.08, "C8": 0.99, "O9": -1.09}, "work_function_eV": {"clean": 5.43, "with_it": 5.94}, "d_band_centre_of_the_bonded_atoms_when_clean_eV": -1.77, "largest_move_of_a_slab_atom_Å": 0.29, "structure_Å": "Rh1 0.00 0.00 2.45; C2 -0.01 -2.45 2.03; O3 -0.02 -3.09 3.00; C4 1.62 1.17 2.12; O5 2.30 1.83 2.82; C6 -1.64 1.15 2.14; O7 -2.34 1.77 2.86; C8 0.01 0.01 4.34; O9 0.01 0.05 5.48; H10 -0.01 -0.13 0.62; Rh(s) 0.01 -1.85 0.25; Rh(s) -1.48 0.73 0.19; Rh(s) 1.47 0.72 0.17"}}, "doubts": ["Some of these results are doubtful; see the notes after them."], "notes_on_the_results": {"doubts": ["RhH(CO)4* is 0.26 eV higher in rev-vdW-DF2 in the lowest pose found with no bond past the usual limit.", "RhH(CO)3* has a ligand that touches its Rh only by another atom than the usual C, which is 2.66 Å away.", "On PET-MAD the molecule broke as it landed in 87 of 112 tries, so it probably also has a faster way to split than this one."]}, "run_times": ["a search for a fragment's poses with the learned potential PET-MAD (74 atoms): 1,387 s on 16 vCPUs (AMD EPYC).", "a search for a step's saddles with the learned potential PET-MAD, 2 runs (74 atoms): 2,025 to 3,732 s each on 16 vCPUs (AMD EPYC, Intel Xeon).", "rev-vdW-DF2 search for a saddle and its ends in our DFT code, with the learned potential PET-MAD choosing the steps, 3 runs (74 atoms): 934 to 3,708 s each on 16 vCPUs (AMD EPYC, Intel Xeon).", "rev-vdW-DF2 relaxation of a slab in our DFT code (64 atoms): 27 s on 16 vCPUs (AMD EPYC).", "rev-vdW-DF2 single point on a slab in our DFT code, with a search for lower electronic states, 3 runs (64 to 74 atoms): 18 to 535 s each on 16 vCPUs (AMD EPYC).", "r²SCAN+rVV10 single point on a slab in our DFT code, with a search for lower electronic states, 2 runs (64 to 74 atoms): 101 to 199 s each on 16 vCPUs (AMD EPYC).", "optB88-vdW single point on a slab in our DFT code, with a search for lower electronic states, 2 runs (64 to 74 atoms): 40 to 66 s each on 16 vCPUs (AMD EPYC).", "RPBE single point on a slab in our DFT code, with a search for lower electronic states, 2 runs (64 to 74 atoms): 29 to 67 s each on 16 vCPUs (AMD EPYC).", "searches for saddles and their ends with a learned potential, and not DFT (74 atoms): 55 s on one shared H100.", "rev-vdW-DF2 force constants of an adsorbate by finite differences in our DFT code, 2 runs (74 atoms): 566 to 718 s each on 16 vCPUs (AMD EPYC)."]}